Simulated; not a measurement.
{"formula": "YGaAl", "space_group": "Pnma", "property": "electric field gradients and quadrupole couplings", "method": {"name": "r²SCAN", "program": "dft", "known_error": "In our tests on 74 crystals, 83 quadrupole couplings of various elements lay typically 10% from the measured ones, and within 25% four times in five, though small ones can be far off."}, "notes": ["The gradients are for atoms at rest. Vzz is the tensor's principal value of largest size. A coupling is the size of eQVzz/h, for the isotope's tabulated quadrupole moment Q (Stone, IAEA, INDC(NDS)-0833, 2021)."], "caution": "Some of these results are doubtful; see the notes after them.", "structure": {"cell": {"a": 7.03, "b": 4.231, "c": 8.26}, "sites": [["Y", "4c", 0.0098, 0.25, 0.1855], ["Ga", "4c", 0.2849, 0.25, 0.8982], ["Al", "4c", 0.1693, 0.25, 0.5737]], "relaxed_in": "r²SCAN", "starting_structure": "a calculated one from the Alexandria database"}, "values": {"sites": {"Y": {"Vzz_1e21_V_per_m2": -0.99, "asymmetry": 0.17}, "Ga": {"Vzz_1e21_V_per_m2": 5.48, "asymmetry": 0.16, "isotope": "69Ga", "quadrupole_coupling_size_MHz": 22.7, "highest_NQR_line_MHz": 11.4}, "Al": {"Vzz_1e21_V_per_m2": 1.45, "asymmetry": 0.28, "Vzz_axis": "at 72° to its shortest bond (to Ga)", "isotope": "27Al", "quadrupole_coupling_size_MHz": 5.13, "highest_NQR_line_MHz": 1.52}}}, "ground_state": {"method": "r²SCAN", "program": "dft", "energy_above_hull_meV_per_atom": 28, "magnetic_order": "none"}, "notes_on_the_results": {"notes": ["By Löwdin's projections, Al's p orbital along the axis of Vzz holds 0.67 electrons, and the two across it 0.74 each on average. These counts move charge from anions to cations, so they compare only between sites with like neighbours, and to about 0.03 electron. In our tests an imbalance of under 0.2 electron followed the gradient poorly.", "At Y and Ga, a coarser mesh of k-points may change the gradient by up to a quarter, or by 0.04 × 10²¹ V/m² where it is small.", "The remaining notes are on the crystal's structure and ground state.", "Another structure of this formula, one built by analogy with a form of TmGaAl, in space group P-6m2, lies 8 meV per atom below the crystal."]}, "run_times": {"this_property": ["r²SCAN single point with electric field gradients, 2 runs (12 atoms): 9 s (360 k-points) and 16 s (756 k-points) on 16 vCPUs (Intel Xeon).", "r²SCAN single point (12 atoms, 360 k-points): 14 s on 16 vCPUs (Intel Xeon).", "Together these used 10 vCPU-minutes."]}}